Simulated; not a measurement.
{"formula": "Ni3Zn3Ge", "space_group": "R-3m", "property": "Bader charges", "method": {"name": "r²SCAN, with Bader's analysis of the density", "program": "our DFT code", "known_error": "In our tests on over 100 crystals, our DFT code's and VASP's mean charges of an element differed by 0.01 e in the median, and by about 0.3 e at most, in perchlorates, where our DFT code's match a calculation with all the electrons."}, "notes": ["A Bader charge is not an oxidation state: in a salt it's usually smaller, and in an alloy it also counts how the atoms share the space.", "Our own script averages the atoms' charges, and gives any maximum of the density on a bond between two like atoms of a non-metal or metalloid to those atoms.", "Electrons between the atoms, as in an electride, count as an atom's unless the density has a maximum there."], "structure": {"cell": {"a": 7.956, "c": 4.965}, "sites": [["Ni", "9d", 0.5, 0, 0.5], ["Zn", "9e", 0.5, 0, 0], ["Ge", "3a", 0, 0, 0]], "relaxed_in": "r²SCAN", "starting_structure": "a calculated one from the Alexandria database"}, "values": {"mean_charges_e": {"Ni": -0.26, "Zn": 0.27, "Ge": -0.03}, "mean_basin_volumes_Å3": {"Ni": 12.3, "Zn": 12.6, "Ge": 15.8}}, "ground_state": {"method": "r²SCAN", "program": "our DFT code", "energy_above_hull_meV_per_atom": 52, "magnetic_order": "none"}, "run_times": {"this_property": ["Our DFT code, r²SCAN single point with Bader charges (7 atoms, 10×10×10 k-mesh): 20 s on 4 vCPUs (AMD EPYC)."]}}